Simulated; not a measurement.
{"formula": "YAu4Zn2", "space_group": "I4/mmm", "property": "Bader charges", "method": {"name": "r²SCAN, with Bader's analysis of the density", "program": "our DFT code", "known_error": "In our tests on over 100 crystals, our DFT code's and VASP's mean charges of an element differed by 0.01 e in the median, and by about 0.3 e at most, in perchlorates, where our DFT code's match a calculation with all the electrons."}, "notes": ["A Bader charge is not an oxidation state: in a salt it's usually smaller, and in an alloy it also counts how the atoms share the space.", "Our own script averages the atoms' charges, and gives any maximum of the density on a bond between two like atoms of a non-metal or metalloid to those atoms.", "Electrons between the atoms, as in an electride, count as an atom's unless the density has a maximum there.", "The values leave out spin–orbit coupling."], "structure": {"cell": {"a": 6.925, "c": 5.275}, "sites": [["Y", "2a", 0, 0, 0], ["Au", "8h", 0.2997, 0.2997, 0], ["Zn", "4d", 0, 0.5, 0.25]], "relaxed_in": "r²SCAN", "starting_structure": "a calculated one from the Alexandria database"}, "values": {"mean_charges_e": {"Y": 1.86, "Au": -0.73, "Zn": 0.52}, "mean_basin_volumes_Å3": {"Y": 14.7, "Au": 21.7, "Zn": 12.4}}, "ground_state": {"method": "r²SCAN", "program": "our DFT code", "energy_above_hull_meV_per_atom": 0, "magnetic_order": "none"}, "run_times": {"this_property": ["Our DFT code, r²SCAN single point with Bader charges (7 atoms, 720 k-points): 17 s on 4 vCPUs (AMD EPYC)."]}}